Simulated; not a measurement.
{"formula": "C8H4N4O2Pb", "space_group": "C222_1", "property": "Seebeck coefficient against doping and temperature", "of": {"carriers": "holes"}, "method": {"name": "Boltzmann equation at a constant relaxation time, on r²SCAN's bands with spin–orbit coupling and without rVV10", "program": "The DFT code and BoltzTraP2 26.3.1", "known_error": "In our only tests with gaps over 1 eV in r²SCAN, on three oxides and TiCoSb, whose gaps reach 2.2 eV, it fell short of all 14 measured coefficients, typically by a third. Our checks add no k-points between the lines that a note describes, so a value can occasionally be off by several times what they show, above all where many bands cross near an edge, as in a supercell."}, "notes": ["Each mass is that of one parabolic band with as many holes and the same conductivity or Seebeck coefficient.", "While one sign of carrier conducts, the coefficient depends on how the relaxation time changes with energy, and not on its length. The second set of values has scattering in proportion to the density of states, which in doped crystals missed measurements by more, nearly always falling short, and sometimes had the wrong sign.", "The highest power factor is sought among the dopings of 10¹⁷ to 10²¹ per cm³ that give the coefficient the carriers' own sign, and leave the Fermi level within 0.5 eV of the gap.", "Doping only moves the Fermi level in the static crystal's bands, which is crude at 10²¹ per cm³. Phonon drag and polarons are left out, and whether the crystal can be so doped or so heated isn't calculated.", "The remaining notes are on the crystal's structure and ground state.", "The gap in r²SCAN+rVV10 is typically 20 to 30% too narrow, by our tests."], "caution": "Some of these results are doubtful; see the notes after them.", "values": {"net_doping_per_cm3": [1e+18, 1e+19, 1e+20, 1e+21], "seebeck_coefficient_microvolt_per_K": {"300 K": [716, 518, 320, 123], "600 K": [754, 556, 357, 153], "900 K": [779, 580, 382, 180]}, "seebeck_coefficient_with_scattering_by_density_of_states_microvolt_per_K": {"300 K": [710, 511, 314, 125], "600 K": [752, 554, 355, 151], "900 K": [780, 582, 383, 183]}, "seebeck_coefficient_by_axis_microvolt_per_K": {"a": {"300 K": [685, 486, 286, 77], "600 K": [728, 530, 331, 129], "900 K": [769, 571, 372, 176]}, "b": {"300 K": [698, 500, 301, 102], "600 K": [753, 554, 356, 159], "900 K": [789, 591, 392, 195]}, "c": {"300 K": [720, 521, 324, 128], "600 K": [757, 558, 359, 155], "900 K": [779, 581, 382, 180]}}, "conductivity_over_relaxation_time_1e18_per_ohm_m_s": {"300 K": [0.009, 0.09, 0.89, 7.9], "600 K": [0.0063, 0.063, 0.63, 5.5], "900 K": [0.0044, 0.044, 0.44, 3.9]}, "conductivity_over_relaxation_time_by_axis_1e18_per_ohm_m_s": {"a": {"300 K": [0.0025, 0.025, 0.24, 1.8], "600 K": [0.0014, 0.014, 0.13, 1.0], "900 K": [0.00088, 0.0088, 0.086, 0.73]}, "b": {"300 K": [0.00062, 0.0062, 0.06, 0.48], "600 K": [0.00039, 0.0039, 0.039, 0.33], "900 K": [0.00028, 0.0028, 0.028, 0.25]}, "c": {"300 K": [0.024, 0.24, 2.4, 22], "600 K": [0.017, 0.17, 1.7, 15], "900 K": [0.012, 0.12, 1.2, 11]}}, "fermi_level_below_the_valence_band_top_eV": {"300 K": [-0.16, -0.1, -0.04, 0.03], "600 K": [-0.37, -0.25, -0.13, 0.0], "900 K": [-0.6, -0.42, -0.24, -0.05]}, "conductivity_mass_in_electron_masses": {"300 K": [3.1, 3.1, 3.2, 3.6], "600 K": [4.4, 4.4, 4.5, 5.1], "900 K": [6.4, 6.4, 6.4, 7.3]}, "seebeck_mass_in_electron_masses": {"300 K": [5.6, 5.6, 5.5, 4.7], "600 K": [3.8, 3.8, 3.7, 3.1], "900 K": [3.0, 3.0, 3.0, 2.7]}, "highest_power_factor_over_relaxation_time_1e10_W_per_m_K2_s": {"300 K": 14, "600 K": 14, "900 K": 13}, "doping_at_that_power_factor_per_cm3": {"300 K": 5e+20, "600 K": 6e+20, "900 K": 8e+20}, "seebeck_coefficient_at_that_power_factor_microvolt_per_K": {"300 K": 182, "600 K": 195, "900 K": 200}, "gap_of_these_bands_eV": 3.67}, "structure": {"cell": {"a": 7.006, "b": 17.06, "c": 7.329}, "sites": [["Pb", "4b", 0, 0.0617, 0.25], ["C", "4b", 0, 0.56, 0.25], ["C", "4b", 0, 0.6455, 0.25], ["C", "4b", 0, 0.8087, 0.25], ["C", "4b", 0, 0.8954, 0.25], ["C", "8c", 0.1072, 0.3134, 0.6201], ["C", "8c", 0.1064, 0.2322, 0.62], ["O", "8c", 0.0164, 0.0672, 0.6018], ["N", "8c", 0.092, 0.4407, 0.2617], ["N", "8c", 0.1544, 0.485, 0.7287], ["H", "8c", 0.1837, 0.3456, 0.5154], ["H", "8c", 0.1905, 0.1999, 0.5209]], "relaxed_in": "r²SCAN+rVV10", "starting_structure": "a measured one from the Crystallography Open Database"}, "ground_state": {"method": "r²SCAN+rVV10", "program": "dft", "energy_above_hull_meV_per_atom": 242, "magnetic_order": "none"}, "notes_on_the_results": {"notes": ["The bands have a gap of 3.67 eV, against a gap of 3.70 eV without spin–orbit coupling.", "Within 0.3 eV of their top, the valence bands have maxima at a point near k = (0.53, 0, 0.42) (one valley, in one spin–orbit branch), at a point near k = (0.37, 1, 0.42) (one valley, in one spin–orbit branch, 0.01 eV lower), at the zone-boundary point k = (0.5, 0.5, 0.5) (one valley, in one spin–orbit branch, 0.04 eV lower), at a point near k = (0.18, 0.58, 0.35) (one valley, in one spin–orbit branch, 0.25 eV lower) and further off at other points. Here k is in the reciprocal axes of the conventional cell. Valleys with a barrier of under 15 meV between them count as one. Where the coupling parts the spins, a valley that is named for a point may lie beside it. Where two bands cross, the interpolation can make the crossing look like a valley.", "The sums count the calculated bands' states within 1.2 eV of the band edges, with BoltzTraP2's limit on the Fermi function's argument (fd._FD_XMAX) set to 60. For the second set, our script finds the mean squared velocity at each energy in bins of 0.005 meV, on up to eight randomly shifted k-meshes.", "BoltzTraP2 interpolated the bands from 219 k-points that symmetry leaves distinct, and misses further points near the edges by about 1 meV. The crystal's lattice planes lie up to 8.5 Å apart, so each k-point near a band edge was put on a line of 16 across the zone, at right angles to those planes. As a check, the sums were repeated with lines of half as many, and with a Fourier series that is smoother from one line to the next, each time with other random shifts. That changes the given tables of Seebeck coefficients and conductivities by 3% or less, with a coefficient's size taken as at least 86 μV/K and at most 500.", "The values without an axis are for grains of all orientations side by side. It can conduct under 5% as well along b as it does at best, so the coefficient there is of little use.", "The remaining notes are on the crystal's structure and ground state.", "Its volume ends 5% smaller than in the measured structure from which it began."]}, "run_times": {"this_property": ["r²SCAN single point (38 atoms, 24 k-points): 16 s on 4 vCPUs (AMD EPYC).", "r²SCAN single point (38 atoms, 96 k-points): 15 s on 16 vCPUs (AMD EPYC).", "r²SCAN single point with band energies, 4 runs (38 atoms, 24 k-points): from 12 s (bands at 10 k-points) to 24 s (bands at 41 k-points) on 16 vCPUs (AMD EPYC), summing to 72 s.", "r²SCAN+SOC single point with band energies, 3 runs (38 atoms, 24 k-points): from 28 s (bands at 24 k-points) to 67 s (bands at 82 k-points) on 16 vCPUs (AMD EPYC), summing to 2.1 min.", "r²SCAN+SOC single point with band energies (38 atoms, 24 k-points, bands at 106 k-points): 8.4 min on 16 vCPUs (Intel Xeon).", "BoltzTraP2, band interpolation and Boltzmann transport, 3 runs (38 atoms, 36 bands): from 29 s (219 irreducible k-points) to 36 s (152 irreducible k-points) on 4 vCPUs (AMD EPYC), summing to 97 s.", "BoltzTraP2, band interpolation and search for valleys (38 atoms, 36 bands, 119 irreducible k-points): 3 s on 4 vCPUs (Intel Xeon).", "Together these used 3.3 vCPU-hours."]}}